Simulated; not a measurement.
{"formula": "V2CuAu", "space_group": "P4mm", "property": "Bader charges", "method": {"name": "r²SCAN, with Bader's analysis of the density", "program": "our DFT code", "known_error": "In our tests on over 100 crystals, our DFT code's and VASP's mean charges of an element differed by 0.01 e in the median, and by about 0.3 e at most, in perchlorates, where our DFT code's match a calculation with all the electrons."}, "notes": ["A Bader charge is not an oxidation state: in a salt it's usually smaller, and in an alloy it also counts how the atoms share the space.", "Our own script averages the atoms' charges, and gives any maximum of the density on a bond between two like atoms of a non-metal or metalloid to those atoms.", "Electrons between the atoms, as in an electride, count as an atom's unless the density has a maximum there.", "The values leave out spin–orbit coupling.", "The remaining notes are on the crystal's structure and ground state.", "r²SCAN can give a metal moments that are too large, or that the real one lacks, and can choose the wrong order."], "values": {"mean_charges_e": {"V": 0.7, "Cu": -0.37, "Au": -1.02}, "mean_basin_volumes_Å3": {"V": 12.0, "Cu": 13.3, "Au": 20.1}}, "structure": {"cell": {"a": 3.144, "c": 5.805}, "sites": [["V", "1a", 0, 0, 0], ["V", "1b", 0.5, 0.5, 0.2561], ["Cu", "1a", 0, 0, 0.4786], ["Au", "1b", 0.5, 0.5, 0.7366]], "relaxed_in": "r²SCAN", "starting_structure": "a calculated one from the Alexandria database"}, "ground_state": {"method": "r²SCAN", "program": "our DFT code", "energy_above_hull_meV_per_atom": 77, "magnetic_order": "ferrimagnetic"}, "notes_on_the_results": {"notes": ["The remaining notes are on the crystal's structure and ground state.", "Spin–orbit coupling takes the ground state's density of states at the Fermi level from 0.15 to 0.21 per eV per atom."]}, "run_times": {"this_property": ["Our DFT code, r²SCAN single point with Bader charges (4 atoms, 3,600 k-points, spin-polarised): 2.1 min on 4 vCPUs (AMD EPYC)."]}}